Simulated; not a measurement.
{"series": "Exchange of hydroxide, oxide or water for HF, to give Ta(V) with 2 × fluoride, at a net charge of q", "what_changes": "the net charge q, by protons", "about": "These values are gathered from the members' own records, and the series may have further members that aren't given here. A pair of members is compared in the methods that have both. The methods disagree on it if two put it in opposite orders, each by more than any stated margin, and it's otherwise too close to tell if one is within that margin. Signs are counted likewise. A percentage is null where the mean size is within the margin. Agreement between methods doesn't show that they're right.", "quantities": [{"quantity": "log₁₀ K of exchange, with 12 outer waters", "methods_and_checks": ["Single points in def2-TZVPD and SMD water, with any CCSD(T) in a local approximation (DLPNO) and near its basis limit, on B3LYP-D4's structures and vibrations of the lowest forms that a learned potential proposed, at 25 °C. Any CCSD(T) has ωB97M-V's outer waters. All methods share their arrangements, which scatter by about 6 kJ/mol a solute, so small differences between members may be chance. We found too few measured constants of this sort to check it. As a rough guide, this is the check of our binding constants. Against 553 binding constants that were measured, or follow from measured constants, ωB97M-V's values with 12 outer waters were 2.5 powers of ten off on average (50% of their mean size), with a mean error of +1.8.", "The local approximation can err more for a metal's oxo ions than for other species. On seven such reactions it was within 0.04 eV of canonical CCSD(T) for four, and off by 1.0, 2.2 and 2.3 powers of ten for the rest, the last being for HMnO₄'s pKa with no outer waters, which it puts at −2.0 against the canonical −4.3 (about 50% off)."], "members": [{"member": "q = 0", "note": "[TaF(OH)₄(H₂O)] + HF ⇌ [TaF₂(OH)₃(H₂O)] + H₂O.", "ωB97M-V": 5.5, "PBE0-D3(BJ)": 4.2, "r²SCAN-D4": 3.7, "CCSD(T)": 5.2}, {"member": "q = −1", "note": "[TaF(OH)₅]⁻ + HF ⇌ [TaOF₂(OH)₂(H₂O)]⁻ + H₂O.", "ωB97M-V": 9.0, "PBE0-D3(BJ)": 9.1, "r²SCAN-D4": 7.6}]}, {"quantity": "log₁₀ K of exchange, with no outer waters", "methods_and_checks": ["Single points in def2-TZVPD and SMD water, with any CCSD(T) in a local approximation (DLPNO) and near its basis limit, on B3LYP-D4's structures and vibrations of the lowest forms that a learned potential proposed, at 25 °C. Each species' form was chosen by ωB97M-V, allowing for outer waters, and so needn't be its lowest without them, or in another method. We found too few measured constants of this sort to check it. As a rough guide, this is the check of our binding constants. Against 553 binding constants that were measured, or follow from measured constants, ωB97M-V's values with no outer waters were 9.3 powers of ten off on average (185% of their mean size), with a mean error of +9.3.", "The local approximation can err more for a metal's oxo ions than for other species. On seven such reactions it was within 0.04 eV of canonical CCSD(T) for four, and off by 1.0, 2.2 and 2.3 powers of ten for the rest, the last being for HMnO₄'s pKa with no outer waters, which it puts at −2.0 against the canonical −4.3 (about 50% off)."], "members": [{"member": "q = 0", "note": "[TaF(OH)₄(H₂O)] + HF ⇌ [TaF₂(OH)₃(H₂O)] + H₂O.", "ωB97M-V": 8.9, "PBE0-D3(BJ)": 8.5, "r²SCAN-D4": 9.0, "LC-ωPBE-D3(BJ)": 9.3, "CCSD(T)": 8.6}, {"member": "q = −1", "note": "[TaF(OH)₅]⁻ + HF ⇌ [TaOF₂(OH)₂(H₂O)]⁻ + H₂O.", "ωB97M-V": 10.5, "PBE0-D3(BJ)": 10.6, "r²SCAN-D4": 10.7, "LC-ωPBE-D3(BJ)": 10.5}]}, {"quantity": "the product's shortest bond from the centre to that ligand, in Å", "methods_and_checks": ["B3LYP-D4 in C-PCM water, with no outer waters. Each species' form was chosen by ωB97M-V, allowing for outer waters, and so needn't be its lowest without them, or in another method."], "members": [{"member": "q = 0", "note": "In [TaF₂(OH)₃(H₂O)].", "B3LYP-D4": 1.953}, {"member": "q = −1", "note": "In [TaOF₂(OH)₂(H₂O)]⁻.", "B3LYP-D4": 1.994}]}]}